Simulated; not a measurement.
{"formula": "NiAl2O4", "space_group": "Cm", "property": "electric field gradients and quadrupole couplings", "method": {"name": "r²SCAN+U (U = 2.4 eV on Ni)", "program": "our DFT code", "known_error": "In our tests on 74 crystals, none a known magnet or with a U, 83 quadrupole couplings lay typically 10% from the measured ones, but small ones can be far off, and in four salts with nearly degenerate d orbitals Fe's Mössbauer splittings were mostly 1.6 to 3 times too large."}, "notes": ["The gradients are for atoms at rest. Vzz is the tensor's principal value of largest size. A coupling is the size of eQVzz/h, for the isotope's tabulated quadrupole moment Q (Stone, IAEA, INDC(NDS)-0833, 2021). A site's number counts its element's sites in the structure's order.", "The gradients are those of the magnetic state, whose order, uneven filling of the orbitals or slight distortion can give a site a gradient or an asymmetry that the structure's symmetry forbids. Where it makes a site's atoms differ, the largest is given. An NQR line leaves out the hyperfine field of that order, which would split it.", "The remaining notes are on the crystal's structure and ground state.", "In our tests on oxides of divalent Mn or Ni, the gap in r²SCAN with a U was mostly too narrow, by up to 1.8 eV.", "r²SCAN+U can choose the wrong magnetic order, or give one to a crystal that really has none."], "caution": "Some of these results are doubtful; see the notes after them.", "values": {"sites": {"Ni1": {"Vzz_1e21_V_per_m2": 2.35, "asymmetry": 0.07, "isotope": "61Ni", "quadrupole_coupling_size_MHz": 9.2, "highest_NQR_line_MHz": 4.61}, "Ni2": {"Vzz_1e21_V_per_m2": -0.68, "asymmetry": 0.4, "isotope": "61Ni", "quadrupole_coupling_size_MHz": 2.65, "highest_NQR_line_MHz": 1.36}, "Ni3": {"Vzz_1e21_V_per_m2": -5.97, "asymmetry": 0.15, "isotope": "61Ni", "quadrupole_coupling_size_MHz": 23.4, "highest_NQR_line_MHz": 11.7}, "Ni4": {"Vzz_1e21_V_per_m2": 2.49, "asymmetry": 0.07, "isotope": "61Ni", "quadrupole_coupling_size_MHz": 9.77, "highest_NQR_line_MHz": 4.89}, "Ni5": {"Vzz_1e21_V_per_m2": 2.84, "asymmetry": 0.09, "isotope": "61Ni", "quadrupole_coupling_size_MHz": 11.1, "highest_NQR_line_MHz": 5.56}, "Ni6": {"Vzz_1e21_V_per_m2": -0.97, "asymmetry": 0.12, "isotope": "61Ni", "quadrupole_coupling_size_MHz": 3.79, "highest_NQR_line_MHz": 1.9}, "Ni7": {"Vzz_1e21_V_per_m2": -5.47, "asymmetry": 0.5, "isotope": "61Ni", "quadrupole_coupling_size_MHz": 21.4, "highest_NQR_line_MHz": 11.2}, "Ni8": {"Vzz_1e21_V_per_m2": 3.08, "asymmetry": 0.01, "isotope": "61Ni", "quadrupole_coupling_size_MHz": 12.0, "highest_NQR_line_MHz": 6.02}, "Ni9": {"Vzz_1e21_V_per_m2": 2.67, "asymmetry": 0.07, "isotope": "61Ni", "quadrupole_coupling_size_MHz": 10.4, "highest_NQR_line_MHz": 5.23}, "Ni10": {"Vzz_1e21_V_per_m2": 2.17, "asymmetry": 0.08, "isotope": "61Ni", "quadrupole_coupling_size_MHz": 8.5, "highest_NQR_line_MHz": 4.25}, "Al1": {"Vzz_1e21_V_per_m2": 0.61, "asymmetry": 0.11, "Vzz_axis": "at 84° to its shortest bond (to O)", "isotope": "27Al", "quadrupole_coupling_size_MHz": 2.16, "highest_NQR_line_MHz": 0.647}, "Al2": {"Vzz_1e21_V_per_m2": 0.73, "asymmetry": 0.86, "Vzz_axis": "at 80° to its shortest bond (to O)", "isotope": "27Al", "quadrupole_coupling_size_MHz": 2.57, "highest_NQR_line_MHz": 0.695}, "Al3": {"Vzz_1e21_V_per_m2": 0.72, "asymmetry": 0.19, "Vzz_axis": "at 79° to its shortest bond (to O)", "isotope": "27Al", "quadrupole_coupling_size_MHz": 2.54, "highest_NQR_line_MHz": 0.756}, "Al4": {"Vzz_1e21_V_per_m2": -0.47, "asymmetry": 0.71, "Vzz_axis": "at 54° to its shortest bond (to O)", "isotope": "27Al", "quadrupole_coupling_size_MHz": 1.68, "highest_NQR_line_MHz": 0.465}, "Al5": {"Vzz_1e21_V_per_m2": 0.79, "asymmetry": 0.53, "Vzz_axis": "towards a neighbouring O", "isotope": "27Al", "quadrupole_coupling_size_MHz": 2.8, "highest_NQR_line_MHz": 0.8}, "Al6": {"Vzz_1e21_V_per_m2": 0.64, "asymmetry": 0.36, "Vzz_axis": "at 83° to its shortest bond (to O)", "isotope": "27Al", "quadrupole_coupling_size_MHz": 2.26, "highest_NQR_line_MHz": 0.663}, "Al7": {"Vzz_1e21_V_per_m2": -0.66, "asymmetry": 0.32, "Vzz_axis": "at 27° to its shortest bond (to O)", "isotope": "27Al", "quadrupole_coupling_size_MHz": 2.32, "highest_NQR_line_MHz": 0.684}, "Al8": {"Vzz_1e21_V_per_m2": 0.89, "asymmetry": 0.67, "Vzz_axis": "at 81° to its shortest bond (to O)", "isotope": "27Al", "quadrupole_coupling_size_MHz": 3.14, "highest_NQR_line_MHz": 0.877}, "Al9": {"Vzz_1e21_V_per_m2": 0.77, "asymmetry": 0.4, "Vzz_axis": "at 83° to its shortest bond (to O)", "isotope": "27Al", "quadrupole_coupling_size_MHz": 2.71, "highest_NQR_line_MHz": 0.79}, "Al10": {"Vzz_1e21_V_per_m2": -0.35, "asymmetry": 0.7, "Vzz_axis": "at 53° to its shortest bond (to O)", "isotope": "27Al", "quadrupole_coupling_size_MHz": 1.25, "highest_NQR_line_MHz": 0.346}, "Al11": {"Vzz_1e21_V_per_m2": -1.41, "asymmetry": 0.23, "Vzz_axis": "at 15° to its shortest bond (to O)", "isotope": "27Al", "quadrupole_coupling_size_MHz": 4.98, "highest_NQR_line_MHz": 1.48}, "Al12": {"Vzz_1e21_V_per_m2": 1.84, "asymmetry": 0.59, "Vzz_axis": "towards a neighbouring O", "isotope": "27Al", "quadrupole_coupling_size_MHz": 6.52, "highest_NQR_line_MHz": 1.84}, "Al13": {"Vzz_1e21_V_per_m2": 1.18, "asymmetry": 0.6, "Vzz_axis": "at 83° to its shortest bond (to O)", "isotope": "27Al", "quadrupole_coupling_size_MHz": 4.19, "highest_NQR_line_MHz": 1.19}, "Al14": {"Vzz_1e21_V_per_m2": -1.67, "asymmetry": 0.83, "Vzz_axis": "towards a neighbouring O", "isotope": "27Al", "quadrupole_coupling_size_MHz": 5.9, "highest_NQR_line_MHz": 1.61}, "Al15": {"Vzz_1e21_V_per_m2": -1.47, "asymmetry": 0.03, "Vzz_axis": "at 15° to its shortest bond (to O)", "isotope": "27Al", "quadrupole_coupling_size_MHz": 5.22, "highest_NQR_line_MHz": 1.56}, "O1": {"Vzz_1e21_V_per_m2": 3.81, "asymmetry": 0.48, "isotope": "17O", "quadrupole_coupling_size_MHz": 2.36, "highest_NQR_line_MHz": 0.68}, "O2": {"Vzz_1e21_V_per_m2": 4.72, "asymmetry": 0.13, "isotope": "17O", "quadrupole_coupling_size_MHz": 2.92, "highest_NQR_line_MHz": 0.874}, "O3": {"Vzz_1e21_V_per_m2": 3.84, "asymmetry": 0.57, "isotope": "17O", "quadrupole_coupling_size_MHz": 2.38, "highest_NQR_line_MHz": 0.676}, "O4": {"Vzz_1e21_V_per_m2": 2.35, "asymmetry": 0.47, "isotope": "17O", "quadrupole_coupling_size_MHz": 1.46, "highest_NQR_line_MHz": 0.42}, "O5": {"Vzz_1e21_V_per_m2": 3.9, "asymmetry": 0.53, "isotope": "17O", "quadrupole_coupling_size_MHz": 2.41, "highest_NQR_line_MHz": 0.689}, "O6": {"Vzz_1e21_V_per_m2": 3.59, "asymmetry": 0.42, "isotope": "17O", "quadrupole_coupling_size_MHz": 2.22, "highest_NQR_line_MHz": 0.646}, "O7": {"Vzz_1e21_V_per_m2": 0.77, "asymmetry": 0.01, "isotope": "17O", "quadrupole_coupling_size_MHz": 0.476, "highest_NQR_line_MHz": 0.143}, "O8": {"Vzz_1e21_V_per_m2": 3.73, "asymmetry": 0.5, "isotope": "17O", "quadrupole_coupling_size_MHz": 2.31, "highest_NQR_line_MHz": 0.663}, "O9": {"Vzz_1e21_V_per_m2": 3.81, "asymmetry": 0.39, "isotope": "17O", "quadrupole_coupling_size_MHz": 2.36, "highest_NQR_line_MHz": 0.687}, "O10": {"Vzz_1e21_V_per_m2": 4.03, "asymmetry": 0.44, "isotope": "17O", "quadrupole_coupling_size_MHz": 2.49, "highest_NQR_line_MHz": 0.723}, "O11": {"Vzz_1e21_V_per_m2": 3.74, "asymmetry": 0.55, "isotope": "17O", "quadrupole_coupling_size_MHz": 2.32, "highest_NQR_line_MHz": 0.66}, "O12": {"Vzz_1e21_V_per_m2": 1.98, "asymmetry": 0.41, "isotope": "17O", "quadrupole_coupling_size_MHz": 1.23, "highest_NQR_line_MHz": 0.357}, "O13": {"Vzz_1e21_V_per_m2": 3.75, "asymmetry": 0.5, "isotope": "17O", "quadrupole_coupling_size_MHz": 2.32, "highest_NQR_line_MHz": 0.667}, "O14": {"Vzz_1e21_V_per_m2": 4.21, "asymmetry": 0.09, "isotope": "17O", "quadrupole_coupling_size_MHz": 2.6, "highest_NQR_line_MHz": 0.78}, "O15": {"Vzz_1e21_V_per_m2": 3.01, "asymmetry": 0.64, "isotope": "17O", "quadrupole_coupling_size_MHz": 1.86, "highest_NQR_line_MHz": 0.523}, "O16": {"Vzz_1e21_V_per_m2": 3.25, "asymmetry": 0.56, "isotope": "17O", "quadrupole_coupling_size_MHz": 2.01, "highest_NQR_line_MHz": 0.572}, "O17": {"Vzz_1e21_V_per_m2": 4.0, "asymmetry": 0.4, "isotope": "17O", "quadrupole_coupling_size_MHz": 2.48, "highest_NQR_line_MHz": 0.721}, "O18": {"Vzz_1e21_V_per_m2": 3.96, "asymmetry": 0.44, "isotope": "17O", "quadrupole_coupling_size_MHz": 2.45, "highest_NQR_line_MHz": 0.709}, "O19": {"Vzz_1e21_V_per_m2": 1.29, "asymmetry": 0.56, "isotope": "17O", "quadrupole_coupling_size_MHz": 0.797, "highest_NQR_line_MHz": 0.227}, "O20": {"Vzz_1e21_V_per_m2": 3.47, "asymmetry": 0.54, "isotope": "17O", "quadrupole_coupling_size_MHz": 2.15, "highest_NQR_line_MHz": 0.613}, "O21": {"Vzz_1e21_V_per_m2": 3.13, "asymmetry": 0.34, "isotope": "17O", "quadrupole_coupling_size_MHz": 1.94, "highest_NQR_line_MHz": 0.568}, "O22": {"Vzz_1e21_V_per_m2": 3.82, "asymmetry": 0.27, "isotope": "17O", "quadrupole_coupling_size_MHz": 2.37, "highest_NQR_line_MHz": 0.7}, "O23": {"Vzz_1e21_V_per_m2": 2.86, "asymmetry": 0.32, "isotope": "17O", "quadrupole_coupling_size_MHz": 1.77, "highest_NQR_line_MHz": 0.521}, "O24": {"Vzz_1e21_V_per_m2": 3.82, "asymmetry": 0.27, "isotope": "17O", "quadrupole_coupling_size_MHz": 2.37, "highest_NQR_line_MHz": 0.7}, "O25": {"Vzz_1e21_V_per_m2": 2.77, "asymmetry": 0.44, "isotope": "17O", "quadrupole_coupling_size_MHz": 1.71, "highest_NQR_line_MHz": 0.496}, "O26": {"Vzz_1e21_V_per_m2": 4.08, "asymmetry": 0.3, "isotope": "17O", "quadrupole_coupling_size_MHz": 2.52, "highest_NQR_line_MHz": 0.744}, "O27": {"Vzz_1e21_V_per_m2": 3.58, "asymmetry": 0.32, "isotope": "17O", "quadrupole_coupling_size_MHz": 2.22, "highest_NQR_line_MHz": 0.652}, "O28": {"Vzz_1e21_V_per_m2": 3.96, "asymmetry": 0.34, "isotope": "17O", "quadrupole_coupling_size_MHz": 2.45, "highest_NQR_line_MHz": 0.72}, "O29": {"Vzz_1e21_V_per_m2": 3.72, "asymmetry": 0.33, "isotope": "17O", "quadrupole_coupling_size_MHz": 2.3, "highest_NQR_line_MHz": 0.678}, "O30": {"Vzz_1e21_V_per_m2": 3.56, "asymmetry": 0.28, "isotope": "17O", "quadrupole_coupling_size_MHz": 2.2, "highest_NQR_line_MHz": 0.651}}}, "structure": {"cell": {"a": 9.889, "b": 5.715, "c": 23.362, "beta": 98.15}, "sites": [["Ni", "2a", 0, 0, 0], ["Ni", "2a", 0, 0, 0.4996], ["Ni", "2a", 0.1176, 0, 0.3726], ["Ni", "2a", 0.1969, 0, 0.0997], ["Ni", "2a", 0.3937, 0, 0.2], ["Ni", "2a", 0.4081, 0, 0.7009], ["Ni", "2a", 0.5264, 0, 0.5768], ["Ni", "2a", 0.5932, 0, 0.299], ["Ni", "2a", 0.6063, 0, 0.8002], ["Ni", "2a", 0.8032, 0, 0.9003], ["Al", "2a", 0.0634, 0, 0.2266], ["Al", "2a", 0.2009, 0, 0.5978], ["Al", "2a", 0.2758, 0, 0.8269], ["Al", "2a", 0.3308, 0, 0.9737], ["Al", "2a", 0.4632, 0, 0.4237], ["Al", "2a", 0.6698, 0, 0.0267], ["Al", "2a", 0.7238, 0, 0.1723], ["Al", "2a", 0.7928, 0, 0.3974], ["Al", "2a", 0.8724, 0, 0.6236], ["Al", "2a", 0.9375, 0, 0.7753], ["Al", "4b", 0.0535, 0.25, 0.9005], ["Al", "4b", 0.1574, 0.2518, 0.7013], ["Al", "4b", 0.2458, 0.2459, 0.4992], ["Al", "4b", 0.3407, 0.2518, 0.2991], ["Al", "4b", 0.447, 0.2498, 0.0999], ["O", "2a", 0.0371, 0, 0.1474], ["O", "2a", 0.0624, 0, 0.6504], ["O", "2a", 0.1486, 0, 0.9463], ["O", "2a", 0.1597, 0, 0.4561], ["O", "2a", 0.2468, 0, 0.7473], ["O", "2a", 0.2449, 0, 0.2543], ["O", "2a", 0.3316, 0, 0.5462], ["O", "2a", 0.3567, 0, 0.0519], ["O", "2a", 0.4328, 0, 0.3462], ["O", "2a", 0.4581, 0, 0.8535], ["O", "2a", 0.5411, 0, 0.1455], ["O", "2a", 0.573, 0, 0.6606], ["O", "2a", 0.6432, 0, 0.9476], ["O", "2a", 0.6521, 0, 0.4508], ["O", "2a", 0.7582, 0, 0.7471], ["O", "2a", 0.7495, 0, 0.2495], ["O", "2a", 0.8381, 0, 0.5457], ["O", "2a", 0.852, 0, 0.0533], ["O", "2a", 0.9203, 0, 0.3455], ["O", "2a", 0.9637, 0, 0.8534], ["O", "4b", 0.0161, 0.2451, 0.7475], ["O", "4b", 0.0882, 0.253, 0.0529], ["O", "4b", 0.1161, 0.2312, 0.5497], ["O", "4b", 0.1945, 0.2473, 0.8532], ["O", "4b", 0.2098, 0.2711, 0.3486], ["O", "4b", 0.2934, 0.2392, 0.6492], ["O", "4b", 0.3054, 0.2523, 0.1459], ["O", "4b", 0.3835, 0.2599, 0.4489], ["O", "4b", 0.4116, 0.2466, 0.9466], ["O", "4b", 0.4826, 0.2535, 0.253]], "relaxed_in": "r²SCAN+U (U = 2.4 eV on Ni)", "starting_structure": "a calculated one from the Materials Project"}, "ground_state": {"method": "r²SCAN+U", "program": "our DFT code", "energy_above_hull_meV_per_atom": 33, "magnetic_order": "antiferromagnetic"}, "notes_on_the_results": {"notes": ["By Löwdin's projections, Al12's p orbital along the axis of Vzz holds 0.42 electrons, and the two across it 0.44 each on average; Al14's p orbital along the axis of Vzz holds 0.45 electrons, and the two across it 0.43 each on average; Al15's p orbital along the axis of Vzz holds 0.44 electrons, and the two across it 0.43 each on average. These counts move charge from anions to cations, so they compare only between sites with like neighbours, and to about 0.03 electron. In our tests an imbalance of under 0.2 electron followed the gradient poorly.", "The gradient at Ni1, Ni2, Ni3, Ni4, Ni5, Ni6, Ni7, Ni8, Ni9 and Ni10 is less sure than the known error says. In our repeats of gradients over 0.3 × 10²¹ V/m² that passed our other checks, our DFT code's and VASP's sizes differed by over a quarter at 17 of 48 sites of Ni and 12 of 44 of Ir, against 4% of all others.", "Where the asymmetry is near 1, Vzz's sign and axis say little.", "The remaining notes are on the crystal's structure and ground state.", "The crystal lies 33 meV per atom above another structure of this formula, one from OQMD in space group P4_122.", "The electrons with a U may settle in several states, and this is the lowest that a search found in this cell."]}, "run_times": {"this_property": ["Our DFT code, r²SCAN+U single point with electric field gradients (140 atoms, 32 k-points, spin-polarised): 14 min on 32 vCPUs (Intel Xeon).", "Our DFT code, r²SCAN+U single point (140 atoms, 32 k-points, spin-polarised): 23 min on 32 vCPUs (Intel Xeon).", "Together these used 20 vCPU-hours."]}}